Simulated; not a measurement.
{"material": "amorphous BeSiO₃ on SiGe", "family": "amorphous insulators on silicon, germanium and other cubic channels", "design": {"channel": "SiGe", "host": "Be", "guest": "Si", "share": 0.5, "nitrogen": 0}, "what": "one periodic stack of amorphous BeSiO₃ and SiGe(001), with two interfaces", "formula": "Be30Ge44O106Si74", "method": "A stack is periodic, with two abrupt interfaces on SiGe(001), and has no native oxide, interlayer, hydrogen or fixed charge. The insulator has just enough extra anions to take the electrons of the faces' cut bonds. The channel is an unstrained, ordered cell of eight atoms, and not a random alloy. The insulator was melted and quenched between the faces by the learned potential PET-MAD, with every mass set to 25 u, under restraints that keep the channel whole, its back bonds free of anions, the anions apart and the film unpolarised. Then r²SCAN relaxed it for up to about eight steps at one k-point, with the channel's inner planes held, and lined up the two sides by the potentials at their atoms. The insulator's edges are medians over 6 cells of the glass alone, which PET-MAD quenched and r²SCAN relaxed. They are from PBE0 with 1/ε∞ of exact exchange, in one snapshot of PET-MAD's zero-point and 300 K vibrations. The channel's edges are HSE06's at r²SCAN's lattice, with the valence edge raised as spin–orbit coupling raises r²SCAN's. The code is our DFT code, but for the channel's lattice and spin–orbit shift and the glass's ε∞, which are VASP's.", "check_against_measurements": {"summary": "This method failed its check, against internal photoemission from one group on 12 channels and photoemission from seven groups on silicon. Between channels, a change in the insulator's conduction edge over the channel's valence edge was 0.68 eV off (root mean square), where 0.5 was allowed and predicting no change gives 0.70. A change of insulator was 0.69 eV off for electrons, against 0.64, and 0.87 for holes, against 0.92. Without silica, both were about twice as far off as predicting no change. Against internal photoemission, the conduction edges of insulators other than silica lay 0.5 eV too low on silicon, on average, and 0.5 eV too high on germanium. Barriers for holes were 0.7 eV too high on average, and Al₂O₃'s and HfO₂'s on silicon 0.9 to 2.3 eV too high. Nine of the alloy channels weren't compared, SiGe among them. The channel's gap, which the barrier for electrons subtracts, is unchecked, as are the density, the permittivity and the bonds.", "properties": {}}, "caveats": ["The potential feels no long-range field, and it sets where the ions near the interface end up, and so the interface's dipole. Melting eight pairs again in r²SCAN moved their mean barriers by up to 0.7 eV, and the standard errors leave that out.", "A stack has a gap if r²SCAN gives it over 0.3 eV at its one k-point. The others are averaged in, and the mean is unsound if they are the majority.", "By our own rule, a cell is partly crystallised if its cations' strongest Bragg peak is over half a perfect crystal's. Glassy ones have 0.15 to 0.4 of it, and some lie between.", "The hybrid's gaps of these glasses can miss those of real films by about 2 eV either way. Silica's is 9.9 eV against a measured 8.9 (Afanas'ev and Stesmans, 2000)."], "this_stack": {"electron_barrier_ev": 3.716, "hole_barrier_ev": 4.386, "r2scan_gap_at_one_k_point_ev": 0.574}, "mean_of_all_stacks": {"electron_barrier_ev": 3.663, "hole_barrier_ev": 4.439, "percent_with_a_gap": 90.0}, "partly_crystallised": false, "strongest_bragg_peak_of_the_cations": 0.141, "mean_atom_of_the_channel_faces": {"bonds_to_insulator_anions": 1.938, "bonds_to_insulator_cations": 0.0, "bonds_along_the_face": 0.125, "share_with_under_four_bonds": 0.062}, "largest_force_left_ev_angstrom": 0.424, "quench_ps": 13.8, "structure_from_learned_potential": {"lattice_angstrom": [[11.106, 0.0, 0.0], [0.0, 11.106, 0.0], [0.0, 0.0, 33.449]], "sites_fractional": [["Si", 0.9869, 0.9734, 0.416], ["Ge", 0.2668, 0.2661, 0.4126], ["Si", 0.0262, 0.5201, 0.4123], ["Ge", 0.2336, 0.7297, 0.4147], ["Si", 0.5294, 0.0298, 0.4132], ["Ge", 0.7455, 0.229, 0.4093], ["Si", 0.4875, 0.4692, 0.4185], ["Ge", 0.7692, 0.7715, 0.4172], ["Si", 0.1257, 0.3785, 0.3715], ["Ge", 0.3855, 0.1269, 0.3716], ["Si", 0.1215, 0.8714, 0.3734], ["Ge", 0.389, 0.6199, 0.3769], ["Si", 0.6224, 0.3744, 0.3733], ["Ge", 0.8901, 0.1141, 0.3716], ["Si", 0.6235, 0.8777, 0.3748], ["Ge", 0.8812, 0.6277, 0.3745], ["Si", 0.0052, 0.2499, 0.332], ["Ge", 0.2473, 0.0006, 0.3334], ["Si", 0.0026, 0.7498, 0.3315], ["Ge", 0.2539, 0.5058, 0.3324], ["Si", 0.5062, 0.253, 0.3304], ["Ge", 0.7481, 0.9992, 0.3318], ["Si", 0.5042, 0.7498, 0.3339], ["Ge", 0.7483, 0.5033, 0.3336], ["Si", 0.1223, 0.125, 0.2905], ["Ge", 0.3778, 0.375, 0.2905], ["Si", 0.1223, 0.625, 0.2905], ["Ge", 0.3778, 0.875, 0.2905], ["Si", 0.6223, 0.125, 0.2905], ["Ge", 0.8778, 0.375, 0.2905], ["Si", 0.6223, 0.625, 0.2905], ["Ge", 0.8778, 0.875, 0.2905], ["Si", 0.0027, 0.0, 0.249], ["Ge", 0.2472, 0.25, 0.249], ["Si", 0.0027, 0.5, 0.249], ["Ge", 0.2472, 0.75, 0.249], ["Si", 0.5027, 0.0, 0.249], ["Ge", 0.7472, 0.25, 0.249], ["Si", 0.5027, 0.5, 0.249], ["Ge", 0.7472, 0.75, 0.249], ["Si", 0.1223, 0.375, 0.2075], ["Ge", 0.3778, 0.125, 0.2075], ["Si", 0.1223, 0.875, 0.2075], ["Ge", 0.3778, 0.625, 0.2075], ["Si", 0.6223, 0.375, 0.2075], ["Ge", 0.8778, 0.125, 0.2075], ["Si", 0.6223, 0.875, 0.2075], ["Ge", 0.8778, 0.625, 0.2075], ["Si", 0.0027, 0.25, 0.166], ["Ge", 0.2472, 0.0, 0.166], ["Si", 0.0027, 0.75, 0.166], ["Ge", 0.2472, 0.5, 0.166], ["Si", 0.5027, 0.25, 0.166], ["Ge", 0.7472, 0.0, 0.166], ["Si", 0.5027, 0.75, 0.166], ["Ge", 0.7472, 0.5, 0.166], ["Si", 0.1223, 0.125, 0.1245], ["Ge", 0.3778, 0.375, 0.1245], ["Si", 0.1223, 0.625, 0.1245], ["Ge", 0.3778, 0.875, 0.1245], ["Si", 0.6223, 0.125, 0.1245], ["Ge", 0.8778, 0.375, 0.1245], ["Si", 0.6223, 0.625, 0.1245], ["Ge", 0.8778, 0.875, 0.1245], ["Si", 0.0009, 0.0019, 0.0816], ["Ge", 0.2504, 0.2457, 0.0827], ["Si", 0.0141, 0.495, 0.0827], ["Ge", 0.2458, 0.7477, 0.0811], ["Si", 0.5009, 0.0015, 0.0848], ["Ge", 0.7466, 0.2475, 0.0835], ["Si", 0.5, 0.504, 0.081], ["Ge", 0.7416, 0.7553, 0.0819], ["Si", 0.1322, 0.3671, 0.0385], ["Ge", 0.3998, 0.1418, 0.0427], ["Si", 0.1168, 0.8741, 0.0396], ["Ge", 0.3909, 0.6424, 0.0365], ["Si", 0.6158, 0.3652, 0.0419], ["Ge", 0.8713, 0.1245, 0.0395], ["Si", 0.6077, 0.8819, 0.0398], ["Ge", 0.8877, 0.628, 0.0469], ["Si", 0.9831, 0.2635, 0.9985], ["Ge", 0.2828, 0.9881, 0.0069], ["Si", 0.9571, 0.7726, 0.9999], ["Ge", 0.2627, 0.5008, 0.9963], ["Si", 0.5705, 0.2469, 0.9821], ["Ge", 0.6874, 0.0596, 0.0004], ["Si", 0.4868, 0.7875, 0.9796], ["Ge", 0.7817, 0.4736, 0.0111], ["O", 0.9844, 0.0281, 0.6081], ["O", 0.7357, 0.375, 0.6439], ["O", 0.8537, 0.8344, 0.6251], ["O", 0.8189, 0.2678, 0.455], ["Be", 0.1902, 0.9285, 0.8797], ["Be", 0.6026, 0.849, 0.5479], ["O", 0.5627, 0.5162, 0.455], ["Si", 0.2223, 0.3254, 0.7919], ["Be", 0.9833, 0.8049, 0.5235], ["O", 0.0532, 0.0351, 0.4525], ["O", 0.3094, 0.9622, 0.5112], ["O", 0.7332, 0.5448, 0.9671], ["O", 0.5649, 0.5315, 0.9171], ["O", 0.5707, 0.7029, 0.703], ["Si", 0.0824, 0.6306, 0.9315], ["Be", 0.7916, 0.8391, 0.5757], ["Si", 0.9877, 0.9887, 0.7302], ["O", 0.5901, 0.1588, 0.5865], ["O", 0.5216, 0.4762, 0.8363], ["O", 0.6658, 0.9285, 0.5863], ["Si", 0.8499, 0.0932, 0.8013], ["Be", 0.8277, 0.4575, 0.5395], ["Be", 0.1422, 0.7329, 0.8589], ["Si", 0.776, 0.6801, 0.5071], ["Be", 0.4177, 0.5839, 0.7676], ["Si", 0.2464, 0.8311, 0.5063], ["Be", 0.4563, 0.28, 0.5195], ["Be", 0.5263, 0.9027, 0.607], ["Be", 0.2919, 0.5272, 0.6248], ["O", 0.3512, 0.3315, 0.813], ["Si", 0.8315, 0.6867, 0.7959], ["Be", 0.4139, 0.974, 0.8746], ["O", 0.3202, 0.8742, 0.8862], ["O", 0.1486, 0.5404, 0.9614], ["O", 0.9024, 0.8988, 0.5496], ["Be", 0.5912, 0.0964, 0.8286], ["O", 0.938, 0.7099, 0.6956], ["Be", 0.495, 0.5877, 0.6964], ["O", 0.2378, 0.1967, 0.6756], ["O", 0.1136, 0.058, 0.7269], ["O", 0.8049, 0.8254, 0.9058], ["O", 0.9054, 0.467, 0.7106], ["O", 0.5058, 0.5865, 0.5356], ["Si", 0.8429, 0.4616, 0.6284], ["O", 0.0576, 0.2594, 0.4814], ["O", 0.827, 0.5935, 0.6506], ["Si", 0.4282, 0.5615, 0.9262], ["O", 0.3737, 0.4669, 0.9587], ["Si", 0.1602, 0.1916, 0.7153], ["Be", 0.2136, 0.5652, 0.8036], ["O", 0.5529, 0.4175, 0.5977], ["Be", 0.0346, 0.2699, 0.5346], ["Si", 0.9882, 0.2836, 0.8362], ["O", 0.7738, 0.437, 0.8966], ["O", 0.8092, 0.1084, 0.5614], ["Be", 0.0457, 0.5343, 0.8544], ["O", 0.9677, 0.21, 0.8767], ["Si", 0.5864, 0.3821, 0.6437], ["O", 0.7529, 0.589, 0.8188], ["Si", 0.682, 0.4578, 0.9315], ["O", 0.9113, 0.3571, 0.5222], ["O", 0.9047, 0.7722, 0.8299], ["O", 0.7689, 0.06, 0.6366], ["Si", 0.0202, 0.7219, 0.7369], ["Be", 0.6132, 0.5712, 0.8168], ["O", 0.8897, 0.3711, 0.9882], ["O", 0.2348, 0.2362, 0.924], ["Si", 0.4749, 0.4528, 0.5589], ["Be", 0.7978, 0.8123, 0.8611], ["O", 0.2006, 0.0334, 0.9651], ["O", 0.2359, 0.3927, 0.622], ["O", 0.4087, 0.7018, 0.9461], ["Be", 0.001, 0.0816, 0.8699], ["O", 0.723, 0.0079, 0.9509], ["O", 0.1096, 0.0393, 0.8969], ["O", 0.7188, 0.7285, 0.465], ["O", 0.8482, 0.4846, 0.5823], ["O", 0.5088, 0.9647, 0.8397], ["O", 0.1259, 0.6146, 0.4277], ["O", 0.9381, 0.9659, 0.685], ["O", 0.6472, 0.3264, 0.9504], ["Si", 0.9386, 0.037, 0.5617], ["Be", 0.8659, 0.5864, 0.6966], ["O", 0.1564, 0.6816, 0.7273], ["Si", 0.4776, 0.1505, 0.6194], ["Si", 0.8883, 0.975, 0.6408], ["O", 0.3769, 0.377, 0.4281], ["O", 0.4541, 0.9828, 0.4505], ["Be", 0.8954, 0.4653, 0.8852], ["O", 0.5454, 0.9343, 0.5193], ["Be", 0.266, 0.3096, 0.5777], ["Si", 0.4696, 0.3386, 0.8416], ["O", 0.3617, 0.3593, 0.5474], ["O", 0.0329, 0.2641, 0.7064], ["O", 0.5238, 0.7055, 0.8404], ["O", 0.7043, 0.839, 0.8313], ["O", 0.4729, 0.0083, 0.6283], ["O", 0.6137, 0.7978, 0.955], ["Si", 0.7453, 0.8633, 0.9468], ["O", 0.9179, 0.693, 0.5102], ["O", 0.9862, 0.4049, 0.6408], ["Si", 0.4425, 0.0127, 0.499], ["O", 0.5591, 0.5952, 0.7704], ["O", 0.2641, 0.6179, 0.6563], ["O", 0.4227, 0.3336, 0.8887], ["O", 0.1714, 0.7169, 0.9056], ["O", 0.1723, 0.4557, 0.7809], ["Be", 0.9942, 0.8806, 0.8287], ["O", 0.0297, 0.1941, 0.9587], ["O", 0.0042, 0.7206, 0.9583], ["O", 0.4973, 0.7866, 0.5822], ["O", 0.3975, 0.0941, 0.8932], ["O", 0.3106, 0.7348, 0.5366], ["Be", 0.3182, 0.7424, 0.904], ["O", 0.8811, 0.8825, 0.4302], ["O", 0.1484, 0.4649, 0.6979], ["O", 0.7401, 0.5357, 0.5115], ["O", 0.965, 0.426, 0.8454], ["O", 0.126, 0.2607, 0.8219], ["O", 0.8336, 0.8394, 0.9864], ["Si", 0.5644, 0.8352, 0.8225], ["Si", 0.1423, 0.13, 0.9354], ["Si", 0.6071, 0.7217, 0.7489], ["O", 0.5262, 0.2485, 0.6528], ["O", 0.129, 0.6192, 0.8351], ["O", 0.3598, 0.6038, 0.8856], ["Be", 0.8774, 0.7259, 0.6531], ["O", 0.5436, 0.8315, 0.7734], ["O", 0.954, 0.6427, 0.7705], ["Be", 0.0547, 0.1196, 0.4867], ["Be", 0.4266, 0.6016, 0.8423], ["O", 0.5507, 0.2247, 0.8331], ["Si", 0.2351, 0.5838, 0.7019], ["O", 0.897, 0.2321, 0.8025], ["O", 0.5314, 0.4794, 0.6725], ["Si", 0.4182, 0.6796, 0.5618], ["O", 0.3472, 0.2059, 0.6053], ["O", 0.447, 0.2142, 0.9588], ["O", 0.715, 0.0729, 0.8119], ["O", 0.7534, 0.7318, 0.7558], ["O", 0.8829, 0.0472, 0.7562], ["O", 0.1181, 0.3101, 0.5692], ["Si", 0.9325, 0.3356, 0.4746], ["O", 0.3429, 0.6054, 0.8038], ["O", 0.2768, 0.7826, 0.4613], ["O", 0.6347, 0.1233, 0.4262], ["O", 0.9991, 0.5589, 0.899], ["O", 0.9452, 0.0142, 0.8321], ["Si", 0.0198, 0.4012, 0.6931], ["O", 0.2355, 0.2434, 0.7521], ["O", 0.4439, 0.1552, 0.5053], ["O", 0.1182, 0.862, 0.8468], ["O", 0.0197, 0.8606, 0.7514], ["Si", 0.7043, 0.073, 0.5927], ["Be", 0.6032, 0.4953, 0.4986], ["Si", 0.3794, 0.2188, 0.9147], ["O", 0.3972, 0.9017, 0.9817], ["O", 0.9584, 0.4571, 0.4496], ["Be", 0.2824, 0.2677, 0.6423], ["O", 0.0242, 0.1142, 0.5326], ["O", 0.3684, 0.5717, 0.7232], ["O", 0.5551, 0.3807, 0.5217], ["Be", 0.0974, 0.373, 0.6094], ["O", 0.3731, 0.5626, 0.5885], ["O", 0.1088, 0.8422, 0.5167], ["O", 0.7159, 0.7578, 0.5445]]}, "structure_after_r2scan": {"lattice_angstrom": [[11.106, 0.0, 0.0], [0.0, 11.106, 0.0], [0.0, 0.0, 33.449]], "sites_fractional": [["Si", 0.9842, 0.9777, 0.4157], ["Ge", 0.2784, 0.2836, 0.4032], ["Si", 0.0223, 0.5263, 0.4129], ["Ge", 0.2287, 0.7337, 0.415], ["Si", 0.5293, 0.0307, 0.4135], ["Ge", 0.7408, 0.2308, 0.4097], ["Si", 0.4875, 0.4751, 0.4159], ["Ge", 0.7683, 0.779, 0.4173], ["Si", 0.1155, 0.3825, 0.3713], ["Ge", 0.386, 0.1238, 0.3706], ["Si", 0.1179, 0.8723, 0.3742], ["Ge", 0.3844, 0.6271, 0.3774], ["Si", 0.6217, 0.3742, 0.3731], ["Ge", 0.8854, 0.118, 0.3721], ["Si", 0.622, 0.8785, 0.3753], ["Ge", 0.8766, 0.6317, 0.3753], ["Si", 0.0026, 0.2483, 0.3313], ["Ge", 0.2448, 0.9984, 0.3329], ["Si", 0.0015, 0.7498, 0.3315], ["Ge", 0.2548, 0.5059, 0.3326], ["Si", 0.5063, 0.254, 0.3299], ["Ge", 0.7475, 0.9987, 0.3317], ["Si", 0.5039, 0.7507, 0.3333], ["Ge", 0.7484, 0.5027, 0.3332], ["Si", 0.1223, 0.125, 0.2905], ["Ge", 0.3778, 0.375, 0.2905], ["Si", 0.1223, 0.625, 0.2905], ["Ge", 0.3778, 0.875, 0.2905], ["Si", 0.6223, 0.125, 0.2905], ["Ge", 0.8778, 0.375, 0.2905], ["Si", 0.6223, 0.625, 0.2905], ["Ge", 0.8778, 0.875, 0.2905], ["Si", 0.0027, 0.0, 0.249], ["Ge", 0.2472, 0.25, 0.249], ["Si", 0.0027, 0.5, 0.249], ["Ge", 0.2472, 0.75, 0.249], ["Si", 0.5027, 0.0, 0.249], ["Ge", 0.7472, 0.25, 0.249], ["Si", 0.5027, 0.5, 0.249], ["Ge", 0.7472, 0.75, 0.249], ["Si", 0.1223, 0.375, 0.2075], ["Ge", 0.3778, 0.125, 0.2075], ["Si", 0.1223, 0.875, 0.2075], ["Ge", 0.3778, 0.625, 0.2075], ["Si", 0.6223, 0.375, 0.2075], ["Ge", 0.8778, 0.125, 0.2075], ["Si", 0.6223, 0.875, 0.2075], ["Ge", 0.8778, 0.625, 0.2075], ["Si", 0.0027, 0.25, 0.166], ["Ge", 0.2472, 0.0, 0.166], ["Si", 0.0027, 0.75, 0.166], ["Ge", 0.2472, 0.5, 0.166], ["Si", 0.5027, 0.25, 0.166], ["Ge", 0.7472, 0.0, 0.166], ["Si", 0.5027, 0.75, 0.166], ["Ge", 0.7472, 0.5, 0.166], ["Si", 0.1223, 0.125, 0.1245], ["Ge", 0.3778, 0.375, 0.1245], ["Si", 0.1223, 0.625, 0.1245], ["Ge", 0.3778, 0.875, 0.1245], ["Si", 0.6223, 0.125, 0.1245], ["Ge", 0.8778, 0.375, 0.1245], ["Si", 0.6223, 0.625, 0.1245], ["Ge", 0.8778, 0.875, 0.1245], ["Si", 0.9979, 0.003, 0.082], ["Ge", 0.2512, 0.2456, 0.0827], ["Si", 0.013, 0.4964, 0.0832], ["Ge", 0.2427, 0.7508, 0.0807], ["Si", 0.4947, 0.0053, 0.0855], ["Ge", 0.744, 0.2498, 0.0842], ["Si", 0.4988, 0.5055, 0.0808], ["Ge", 0.7468, 0.7497, 0.082], ["Si", 0.131, 0.3682, 0.0391], ["Ge", 0.4001, 0.1436, 0.0411], ["Si", 0.1113, 0.8773, 0.0392], ["Ge", 0.3861, 0.6414, 0.0366], ["Si", 0.6165, 0.3697, 0.0424], ["Ge", 0.8688, 0.1274, 0.0403], ["Si", 0.6421, 0.9139, 0.0477], ["Ge", 0.8932, 0.6288, 0.0444], ["Si", 0.9785, 0.269, 0.0005], ["Ge", 0.272, 0.994, 0.0089], ["Si", 0.9562, 0.7788, 0.9987], ["Ge", 0.2537, 0.5062, 0.9978], ["Si", 0.562, 0.2575, 0.9841], ["Ge", 0.6848, 0.0726, 0.999], ["Si", 0.4559, 0.7708, 0.9803], ["Ge", 0.7779, 0.4784, 0.0115], ["O", 0.9651, 0.0402, 0.6083], ["O", 0.7218, 0.3858, 0.6422], ["O", 0.8349, 0.8468, 0.6256], ["O", 0.8128, 0.2739, 0.4553], ["Be", 0.1633, 0.939, 0.8813], ["Be", 0.587, 0.8563, 0.5473], ["O", 0.5602, 0.5223, 0.4531], ["Si", 0.1985, 0.3278, 0.7935], ["Be", 0.9696, 0.8151, 0.5228], ["O", 0.0497, 0.0439, 0.4517], ["O", 0.2948, 0.9735, 0.5094], ["O", 0.7227, 0.5502, 0.9684], ["O", 0.552, 0.5365, 0.9176], ["O", 0.5538, 0.7161, 0.7051], ["Si", 0.0797, 0.6456, 0.9322], ["Be", 0.7765, 0.849, 0.5751], ["Si", 0.9718, 0.0015, 0.7301], ["O", 0.5736, 0.1707, 0.5842], ["O", 0.5097, 0.478, 0.8337], ["O", 0.6502, 0.9395, 0.585], ["Si", 0.827, 0.1004, 0.8034], ["Be", 0.8203, 0.4663, 0.5382], ["Be", 0.1238, 0.7406, 0.8589], ["Si", 0.7646, 0.6882, 0.5072], ["Be", 0.3991, 0.5879, 0.7654], ["Si", 0.2325, 0.8417, 0.5052], ["Be", 0.4436, 0.2897, 0.5185], ["Be", 0.5113, 0.915, 0.606], ["Be", 0.2749, 0.5393, 0.6237], ["O", 0.3243, 0.3356, 0.8169], ["Si", 0.8112, 0.6919, 0.7964], ["Be", 0.3895, 0.9939, 0.8747], ["O", 0.2948, 0.8974, 0.8865], ["O", 0.1368, 0.5712, 0.9685], ["O", 0.8891, 0.9075, 0.5496], ["Be", 0.567, 0.1021, 0.8263], ["O", 0.9161, 0.7213, 0.6958], ["Be", 0.4815, 0.6014, 0.6953], ["O", 0.2325, 0.2091, 0.6765], ["O", 0.0996, 0.0662, 0.7247], ["O", 0.7625, 0.8003, 0.9115], ["O", 0.8952, 0.477, 0.7102], ["O", 0.4873, 0.6009, 0.5347], ["Si", 0.83, 0.4714, 0.6268], ["O", 0.0512, 0.2661, 0.4814], ["O", 0.8152, 0.6029, 0.6491], ["Si", 0.4116, 0.5584, 0.923], ["O", 0.3569, 0.4732, 0.9581], ["Si", 0.149, 0.1998, 0.7148], ["Be", 0.1905, 0.5683, 0.8024], ["O", 0.5395, 0.4328, 0.5958], ["Be", 0.0242, 0.2772, 0.5343], ["Si", 0.9654, 0.292, 0.8382], ["O", 0.7655, 0.4509, 0.8977], ["O", 0.7939, 0.1181, 0.5601], ["Be", 0.0376, 0.5406, 0.8561], ["O", 0.9477, 0.2238, 0.8799], ["Si", 0.5724, 0.3964, 0.6416], ["O", 0.7384, 0.5821, 0.8151], ["Si", 0.6708, 0.466, 0.9321], ["O", 0.9029, 0.3646, 0.5218], ["O", 0.8655, 0.7804, 0.8329], ["O", 0.7489, 0.0737, 0.6353], ["Si", 0.0012, 0.7339, 0.7366], ["Be", 0.6077, 0.5432, 0.8091], ["O", 0.8858, 0.3754, 0.9886], ["O", 0.2246, 0.2483, 0.9256], ["Si", 0.4616, 0.4662, 0.5566], ["Be", 0.7539, 0.8013, 0.866], ["O", 0.2049, 0.0396, 0.9637], ["O", 0.223, 0.4034, 0.6217], ["O", 0.3997, 0.7071, 0.9397], ["Be", 0.9786, 0.0949, 0.8732], ["O", 0.7033, 0.9979, 0.9521], ["O", 0.0909, 0.0521, 0.8987], ["O", 0.7119, 0.7376, 0.4649], ["O", 0.8384, 0.4944, 0.581], ["O", 0.4784, 0.9863, 0.8381], ["O", 0.1251, 0.6159, 0.429], ["O", 0.9133, 0.9832, 0.6856], ["O", 0.6377, 0.3348, 0.9512], ["Si", 0.9232, 0.0466, 0.5613], ["Be", 0.8551, 0.5935, 0.6945], ["O", 0.136, 0.6882, 0.7266], ["Si", 0.463, 0.1628, 0.6177], ["Si", 0.8678, 0.9884, 0.6409], ["O", 0.3747, 0.3845, 0.4287], ["O", 0.443, 0.9926, 0.4495], ["Be", 0.8899, 0.4734, 0.8881], ["O", 0.5297, 0.9412, 0.5185], ["Be", 0.2546, 0.3196, 0.5771], ["Si", 0.4515, 0.3442, 0.8415], ["O", 0.3494, 0.3704, 0.5466], ["O", 0.0225, 0.2731, 0.7048], ["O", 0.4344, 0.7473, 0.8476], ["O", 0.6515, 0.8242, 0.8397], ["O", 0.4591, 0.0212, 0.6274], ["O", 0.6005, 0.794, 0.9749], ["Si", 0.7246, 0.8525, 0.9534], ["O", 0.9063, 0.6996, 0.5121], ["O", 0.9731, 0.4147, 0.6399], ["Si", 0.4293, 0.0221, 0.4978], ["O", 0.5412, 0.6028, 0.7711], ["O", 0.2439, 0.6315, 0.6547], ["O", 0.416, 0.3418, 0.8897], ["O", 0.1702, 0.7204, 0.9036], ["O", 0.1448, 0.4563, 0.7823], ["Be", 0.9575, 0.8883, 0.8352], ["O", 0.0245, 0.1954, 0.9616], ["O", 0.9983, 0.7466, 0.954], ["O", 0.4828, 0.7969, 0.5821], ["O", 0.3948, 0.1065, 0.8983], ["O", 0.2916, 0.7498, 0.5381], ["Be", 0.318, 0.7562, 0.8956], ["O", 0.8777, 0.8897, 0.4319], ["O", 0.1374, 0.4729, 0.6971], ["O", 0.73, 0.5429, 0.511], ["O", 0.9532, 0.4356, 0.8473], ["O", 0.0994, 0.2596, 0.8217], ["O", 0.826, 0.8415, 0.9898], ["Si", 0.5175, 0.8469, 0.8258], ["Si", 0.137, 0.1373, 0.9368], ["Si", 0.5859, 0.7344, 0.7513], ["O", 0.5103, 0.2636, 0.6504], ["O", 0.1103, 0.6297, 0.8339], ["O", 0.3384, 0.5843, 0.883], ["Be", 0.8572, 0.7383, 0.6532], ["O", 0.5116, 0.8353, 0.7763], ["O", 0.9348, 0.6581, 0.7711], ["Be", 0.0472, 0.1262, 0.4865], ["Be", 0.3975, 0.6111, 0.8405], ["O", 0.5333, 0.2331, 0.8303], ["Si", 0.2183, 0.5957, 0.7002], ["O", 0.8647, 0.242, 0.8073], ["O", 0.5211, 0.4951, 0.6709], ["Si", 0.4009, 0.6917, 0.5617], ["O", 0.3312, 0.2163, 0.6042], ["O", 0.4345, 0.2342, 0.9623], ["O", 0.6913, 0.0688, 0.8105], ["O", 0.7298, 0.7515, 0.7601], ["O", 0.8745, 0.0609, 0.7591], ["O", 0.1063, 0.3176, 0.569], ["Si", 0.9264, 0.3423, 0.4743], ["O", 0.3223, 0.5995, 0.8011], ["O", 0.2712, 0.7864, 0.462], ["O", 0.6325, 0.1242, 0.428], ["O", 0.998, 0.563, 0.9018], ["O", 0.9168, 0.0246, 0.8367], ["Si", 0.0081, 0.4103, 0.6919], ["O", 0.2184, 0.2481, 0.7535], ["O", 0.4325, 0.1645, 0.5044], ["O", 0.0834, 0.8682, 0.8513], ["O", 0.0039, 0.8722, 0.7497], ["Si", 0.6873, 0.0843, 0.5909], ["Be", 0.6008, 0.4959, 0.4955], ["Si", 0.3703, 0.2321, 0.918], ["O", 0.3894, 0.8952, 0.9887], ["O", 0.9531, 0.4651, 0.4504], ["Be", 0.2709, 0.2788, 0.642], ["O", 0.0112, 0.1212, 0.5324], ["O", 0.3529, 0.5832, 0.7209], ["O", 0.542, 0.3918, 0.5201], ["Be", 0.0847, 0.3824, 0.6086], ["O", 0.3559, 0.5749, 0.5881], ["O", 0.0936, 0.8533, 0.5138], ["O", 0.7016, 0.7657, 0.5443]]}, "definitions": "The barrier for holes is the channel's valence edge less the insulator's, and that for electrons is the insulator's conduction edge less the channel's. By our own rule, the glass's valence edge passes over one filled level for every 20 anions, which in oxides usually puts it 0.2 to 0.7 eV under the highest, and with nitrogen can put it further. Its conduction edge passes over up to as many empty levels that are spread over fewer than ten atoms.", "run_times": ["r²SCAN and HSE06 on the channel's crystal in our DFT code (8 atoms): 40 s on 16 vCPUs (AMD EPYC).", "melt, quench and vibrations of the glass with PET-MAD, 6 runs (130 atoms): 3,384 to 3,526 s each on 4 vCPUs (AMD EPYC).", "r²SCAN relaxation of the glass in our DFT code, 6 runs (130 atoms): 120 to 765 s each on 16 vCPUs (AMD EPYC, Intel Xeon).", "levels of the glass in our DFT code, once with HSE06 and twice with dielectric-dependent PBE0, 6 runs (130 atoms): 273 to 659 s each on 16 vCPUs (AMD EPYC, Intel Xeon).", "melt and quench of the insulator on the channel with PET-MAD, 10 runs (254 atoms): 1,217 to 1,879 s each on 16 vCPUs (AMD EPYC).", "r²SCAN relaxation of the stack in our DFT code, 10 runs (254 atoms): 165 to 442 s each on 16 vCPUs (AMD EPYC, Intel Xeon)."]}